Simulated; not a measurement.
{"formula": "BiXeF9", "space_group": "P-1", "property": "orbital make-up of the electronic states", "method": {"name": "r²SCAN+rVV10, with Löwdin's projections of the states", "program": "our DFT code", "known_error": "In our tests on 61 crystals, our DFT code and VASP agreed within 0.05 eV on a centre and 1 point on a share nine times in ten, but another choice of orbitals often changes a share by 10 to 60% of itself, and typically moves a centre by 0.1 eV, or by 0.3 for an early metal's d and 0.7 for a metal's p."}, "notes": ["Our DFT code projects the states on free atoms' orbitals, made orthogonal by Löwdin's method, and our own script averages over energy, so counts and shares are approximate.", "A shell's centre is the mean energy of the middle 80% of its filled states, over all its element's atoms, and its marks are the means around their 10% and 90% points. Its count includes its share of the bonds, so a formally empty shell has one too.", "What a shell has below the lowest energy that is counted, as in the 2s bands of N, O and F, is left out, so its count can be short.", "Energies are from the valence-band top, and states are counted down to −12 eV, or −17 for Bi 6s. A shell may have gaps between its marks, so its centre is a mean and needn't be a level. Weight in a distant band can pull a mark far out, and the centre too.", "The shares of the highest filled and the lowest empty state are means over any states that are degenerate with them. Those within 0.3 eV can differ, since a flatter band nearby can outweigh that state.", "The rest of the states lies in shells that aren't named, such as most elements' outer s, or in no orbital, as between the atoms.", "These states are calculated without spin–orbit coupling, which would split Bi 6p and Xe 5p.", "The remaining notes are on the crystal's structure and ground state.", "In a crystal of molecules, the gap in r²SCAN+rVV10 was typically 35 to 45% narrower than by G₀W₀ in our tests."], "values": {"filled_shells": {"Bi 6s": {"electrons_per_atom": 0.9, "centre_eV": -8.4, "lower_mark_eV": -8.5, "upper_mark_eV": -7.5}, "Bi 6p": {"electrons_per_atom": 0.8, "centre_eV": -3.71, "lower_mark_eV": -4.4, "upper_mark_eV": -2.3}, "Xe 5p": {"electrons_per_atom": 3.3, "centre_eV": -4.39, "lower_mark_eV": -6.8, "upper_mark_eV": -0.1}, "F 2p": {"electrons_per_atom": 5.5, "centre_eV": -2.22, "lower_mark_eV": -4.8, "upper_mark_eV": -1.1}}, "shares_within_0.3_eV_of_the_valence_band_top_percent": {"F 2p": 56, "Xe 5p": 42, "the rest": 1}, "shares_within_0.3_eV_of_the_conduction_band_bottom_percent": {"F 2p": 49, "Bi 6s": 28, "Xe 5p": 17, "the rest": 5}, "shares_of_the_highest_filled_state_percent": {"F 2p": 55, "Xe 5p": 44, "the rest": 1}, "shares_of_the_lowest_empty_state_percent": {"F 2p": 48, "Bi 6s": 24, "Xe 5p": 22, "the rest": 6}}, "structure": {"cell": {"a": 5.577, "b": 7.603, "c": 8.413, "alpha": 79.42, "beta": 69.84, "gamma": 85.88}, "sites": [["Bi", "2i", 0.2082, 0.3445, 0.245], ["Xe", "2i", 0.3037, 0.1676, 0.7144], ["F", "2i", 0.0146, 0.7954, 0.1067], ["F", "2i", 0.0687, 0.1159, 0.2337], ["F", "2i", 0.1418, 0.5527, 0.6752], ["F", "2i", 0.1313, 0.2274, 0.5138], ["F", "2i", 0.269, 0.4441, 0], ["F", "2i", 0.3287, 0.5512, 0.3105], ["F", "2i", 0.3634, 0.8804, 0.4467], ["F", "2i", 0.454, 0.1154, 0.8864], ["F", "2i", 0.4556, 0.7782, 0.787]], "relaxed_in": "r²SCAN+rVV10", "starting_structure": "a measured one from the Crystallography Open Database"}, "ground_state": {"method": "r²SCAN+rVV10", "program": "our DFT code", "energy_above_hull_meV_per_atom": 41, "magnetic_order": "none"}, "notes_on_the_results": {"notes": ["The remaining notes are on the crystal's structure and ground state.", "Its volume ends 9% smaller than in the measured structure from which it began. The calculation leaves out thermal and zero-point expansion."]}, "run_times": {"this_property": ["Our DFT code, r²SCAN+rVV10 single point with density of states (22 atoms, 80 k-points, 616-point k-mesh for the density of states): 82 s on 16 vCPUs (AMD EPYC)."]}}